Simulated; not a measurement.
{"material": "Mg₃La on 4H-SiC(000-1)", "family": "contacts to silicon carbide", "design": {"semiconductor": "4H-SiC", "face": "(000-1)", "contact": "Mg3La"}, "name": "Mg₃La on 4H-SiC(000-1)", "semiconductor": "4H-SiC", "semiconductor_face": "(000-1)", "contact": "Mg3La", "contact_structure": "relaxed from COD 1539226", "contact_space_group": "Fm-3m", "spin": "none, so any magnetic order is left out", "terminating_element": null, "segregated_element": null, "method": "Periodic cells of alternating semiconductor and contact, each with two interfaces and its own orientation of the contact, which takes the strain. The learned potential PET-MAD chose each cell's endings and arrangement. Our DFT code then relaxed all but the semiconductor's middle in r²SCAN (PAW, 480 eV). A barrier joins r²SCAN's Fermi level to the bulk's HSE06 band edges through the electrostatic potential in that middle, with spin–orbit coupling in the valence edge. It is the named face's, and the interface energy is the mean of that face's and the opposite one's. The interface energy is against the bulk semiconductor and the strained contact, whose strain energy is the learned potential's, at the chemical potentials given, which are in the middle of any range that is left free, and against the pure element for any added atoms. That with no reservoir has each cell at the potentials that favour it least, of those that the two crystals allow. A relaxation has settled once its forces are under 0.12 eV/Å and the next step promises under 0.03 eV, or once they are under 0.35 eV/Å and two steps have gained under 0.03 eV.", "check_against_measurements": {"summary": "This method failed its comparison with measurements on such contacts. Against 8 published barriers of cleanly laid or reacted contacts on bare 6H-SiC, it was 0.39 eV off (root mean square), and 0.18 eV too high on average. Seven more, on oxygen-covered 3C-SiC, were 0.71 eV too low. Over all 15, the difference between two contacts was 0.51 eV off, which is worse than the 0.41 eV of predicting none, and had the right sign in only 12 of 23 pairs that differ by 0.2 eV or more. Most compounds, and interface energies, are unchecked. The calculated gaps are 0.11 to 0.14 eV under the measured ones in Hara's thesis (Kyoto University). So these values are this method's, and aren't known to be a real contact's.", "properties": {}}, "notes": ["with one cell, the barrier is that of the arrangement found, and another search could give a different one", "on this polar face the barrier is rough, as the potential's slope in the semiconductor's middle is followed in a straight line to the face", "every interface is clean and at 0 K; the search lets the outer 3 to 4 Å of each crystal mix, which for a reactive metal can take up most or all of the contact, as that may be only 11 Å thick", "the search is short and can miss the lowest arrangement, and the barriers have no image lowering or band bending", "the k-mesh is shifted to leave out the zone's centre, so states at a band's very edge aren't sampled; a negative barrier means that the Fermi level lies in the band, and its size is rough", "VASP supplied the band edges' small steps from the k-mesh to the true extrema, and the spin–orbit shift", "the search could add or remove outer atoms, so the element that meets the contact needn't be the one that usually ends this face"], "electron_barrier_eV": 1.15, "hole_barrier_eV": 1.99, "hse06_band_gap_eV": 3.14, "interface_energy_J_per_m2": 1.06, "interface_energy_with_no_reservoir_J_per_m2": 1.09, "values_are": "means over the cells", "cells_without_a_result": 0, "barrier_standard_error_eV": 0.27, "barrier_standard_error_is": "from the 0.27 eV by which such a contact's cells usually scatter", "chemical_potentials_against_the_elements_eV": {"Si": -0.36, "C": -0.36, "Mg": -0.1, "La": -0.31}, "cells": [{"contact_face": "(111)", "contact_strains_percent": [0.4, 0.4], "area_angstrom2": 24.6, "formula": "C27La3Mg10Si27", "electron_barrier_eV": 1.15, "hole_barrier_eV": 1.99, "interface_energy_J_per_m2": 1.06, "rough_electron_barrier_at_the_opposite_face_eV": 1.17, "k_mesh": [6, 6, 1], "largest_force_eV_per_angstrom": 0.103, "relaxation_settled": true, "thickest_mixed_layer_angstrom": 0.0, "contact_atoms": 13, "contact_atoms_over_3.6_angstrom_from_the_semiconductors": 8, "structure_from_the_learned_potential": {"lattice_angstrom": [[4.614, 2.664, 0.0], [-4.614, 2.664, 0.0], [-0.009, -1.792, 35.97]], "species": ["Mg", "Mg", "La", "Mg", "Mg", "Si", "Si", "Si", "C", "C", "C", "Si", "Si", "Si", "C", "C", "C", "Si", "Si", "Si", "C", "C", "C", "Si", "Si", "Si", "C", "C", "C", "Si", "Si", "Si", "C", "C", "C", "Si", "Si", "Si", "C", "C", "C", "Si", "Si", "Si", "C", "C", "C", "Si", "Si", "Si", "C", "C", "C", "Si", "Si", "Si", "C", "C", "C", "Mg", "Mg", "La", "Mg", "Mg", "Mg", "La", "Mg"], "cartesian_positions_angstrom": [[0.012, 3.552, -16.049], [-3.061, 3.554, -15.176], [3.08, 3.555, -13.507], [0.004, 3.556, -12.608], [-3.073, 3.555, -12.364], [4.577, 2.665, -10.414], [-1.512, 2.636, -10.414], [1.557, 2.703, -10.414], [-3.074, 3.556, -9.799], [0.002, 3.556, -9.768], [3.078, 3.556, -9.752], [-3.075, 3.554, -7.885], [0.001, 3.554, -7.868], [3.076, 3.554, -7.855], [-1.54, 4.439, -7.26], [0.004, 1.777, -7.261], [1.537, 4.446, -7.26], [0.001, 1.778, -5.355], [1.538, 4.443, -5.354], [-1.539, 4.44, -5.354], [1.537, 0.89, -4.725], [-1.537, 0.889, -4.728], [0.001, 3.553, -4.727], [1.538, 0.888, -2.832], [-1.538, 0.888, -2.832], [0.0, 3.552, -2.832], [-1.538, 2.664, -2.209], [0.0, 0.0, -2.209], [1.538, 2.664, -2.209], [-1.538, 2.664, -0.315], [0.0, 0.0, -0.315], [1.538, 2.664, -0.315], [1.538, 0.888, 0.315], [-1.538, 0.888, 0.315], [0.0, 3.552, 0.315], [1.538, 0.888, 2.203], [-1.538, 0.888, 2.203], [0.0, 3.552, 2.203], [0.0, 1.776, 2.826], [1.538, 4.44, 2.826], [-1.538, 4.44, 2.826], [0.0, 1.775, 4.721], [1.538, 4.439, 4.72], [-1.538, 4.439, 4.72], [1.538, 0.886, 5.355], [-1.538, 0.887, 5.355], [0.0, 3.552, 5.354], [3.074, 3.549, 7.237], [-3.075, 3.548, 7.237], [-0.001, 3.551, 7.236], [-1.536, 2.66, 7.869], [-0.0, -0.0, 7.87], [1.535, 2.66, 7.868], [-1.507, 2.653, 9.754], [-0.008, 0.027, 9.755], [1.517, 2.64, 9.753], [-3.07, 3.551, 10.427], [-0.003, 3.552, 10.426], [3.074, 3.544, 10.425], [-3.076, 1.772, 11.793], [-1.537, 4.436, 11.97], [0.0, 1.77, 13.025], [1.538, 4.43, 14.581], [-1.537, 4.425, 15.405], [0.003, 1.764, 16.424], [-3.077, 1.766, 17.691], [-1.536, 4.427, 18.998]]}, "structure_relaxed_in_r2scan": {"lattice_angstrom": [[4.614, 2.664, 0.0], [-4.614, 2.664, 0.0], [0.004, -1.79, 35.996]], "species": ["Mg", "Mg", "La", "Mg", "Mg", "Si", "Si", "Si", "C", "C", "C", "Si", "Si", "Si", "C", "C", "C", "Si", "Si", "Si", "C", "C", "C", "Si", "Si", "Si", "C", "C", "C", "Si", "Si", "Si", "C", "C", "C", "Si", "Si", "Si", "C", "C", "C", "Si", "Si", "Si", "C", "C", "C", "Si", "Si", "Si", "C", "C", "C", "Si", "Si", "Si", "C", "C", "C", "Mg", "Mg", "La", "Mg", "Mg", "Mg", "La", "Mg"], "cartesian_positions_angstrom": [[0.011, 3.561, -16.076], [-3.046, 3.56, -15.188], [3.082, 3.56, -13.593], [-0.006, 3.56, -12.631], [-3.064, 3.558, -12.352], [4.556, 2.664, -10.411], [-1.505, 2.613, -10.411], [1.567, 2.715, -10.407], [-3.075, 3.552, -9.814], [0.002, 3.553, -9.764], [3.076, 3.552, -9.704], [-3.076, 3.553, -7.896], [0.001, 3.553, -7.872], [3.076, 3.552, -7.841], [-1.54, 4.433, -7.249], [0.007, 1.777, -7.249], [1.535, 4.447, -7.249], [0.005, 1.776, -5.352], [1.535, 4.444, -5.352], [-1.539, 4.436, -5.352], [1.539, 0.889, -4.718], [-1.538, 0.888, -4.726], [0.001, 3.552, -4.722], [1.538, 0.888, -2.832], [-1.538, 0.888, -2.832], [0.0, 3.552, -2.832], [-1.538, 2.664, -2.209], [0.0, 0.0, -2.209], [1.538, 2.664, -2.209], [-1.538, 2.664, -0.315], [0.0, 0.0, -0.315], [1.538, 2.664, -0.315], [1.538, 0.888, 0.315], [-1.538, 0.888, 0.315], [0.0, 3.552, 0.315], [1.538, 0.888, 2.203], [-1.538, 0.888, 2.203], [0.0, 3.552, 2.203], [0.0, 1.776, 2.826], [1.538, 4.44, 2.826], [-1.538, 4.44, 2.826], [-0.0, 1.774, 4.721], [1.538, 4.439, 4.72], [-1.537, 4.438, 4.72], [1.539, 0.887, 5.353], [-1.539, 0.886, 5.353], [0.001, 3.55, 5.353], [3.075, 3.549, 7.24], [-3.075, 3.549, 7.24], [-0.0, 3.55, 7.241], [-1.537, 2.66, 7.864], [0.001, -0.0, 7.864], [1.536, 2.66, 7.864], [-1.509, 2.654, 9.757], [-0.008, 0.025, 9.757], [1.518, 2.639, 9.757], [-3.068, 3.549, 10.424], [-0.003, 3.554, 10.421], [3.073, 3.543, 10.423], [-3.08, 1.773, 11.807], [-1.533, 4.439, 11.991], [-0.0, 1.774, 13.032], [1.526, 4.436, 14.585], [-1.545, 4.434, 15.432], [0.021, 1.769, 16.432], [-3.074, 1.769, 17.684], [-1.556, 4.432, 18.962]]}}], "run_times": ["structure search with the learned potential PET-MAD (67 atoms): 560 s on 16 vCPUs (AMD EPYC).", "r²SCAN relaxation in our DFT code (67 atoms): 121 s on 16 vCPUs (AMD EPYC).", "r²SCAN single point in our DFT code (67 atoms): 72 s on 16 vCPUs (AMD EPYC)."]}